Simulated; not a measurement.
{"formula": "Y3AlSe2", "space_group": "Immm", "property": "Bader charges", "method": {"name": "r²SCAN+rVV10, with Bader's analysis of the density", "program": "our DFT code", "known_error": "In our tests on over 100 crystals, our DFT code's and VASP's mean charges of an element differed by 0.01 e in the median, and by about 0.3 e at most, in perchlorates, where our DFT code's match a calculation with all the electrons."}, "notes": ["A Bader charge is not an oxidation state: in a salt it's usually smaller, and in an alloy it also counts how the atoms share the space.", "Our own script averages the atoms' charges, and gives any maximum of the density on a bond between two like atoms of a non-metal or metalloid to those atoms.", "Electrons between the atoms, as in an electride, count as an atom's unless the density has a maximum there."], "values": {"mean_charges_e": {"Y": 1.62, "Al": -1.76, "Se": -1.55}, "mean_basin_volumes_Å3": {"Y": 16.9, "Al": 35.2, "Se": 31.5}}, "structure": {"cell": {"a": 3.971, "b": 5.851, "c": 12.83}, "sites": [["Y", "2a", 0, 0, 0], ["Y", "4i", 0, 0, 0.3301], ["Al", "2d", 0.5, 0, 0.5], ["Se", "4j", 0.5, 0, 0.1673]], "relaxed_in": "r²SCAN+rVV10", "starting_structure": "a calculated one from the Alexandria database"}, "ground_state": {"method": "r²SCAN+rVV10", "program": "our DFT code", "energy_above_hull_meV_per_atom": 45, "magnetic_order": "none"}, "run_times": {"this_property": ["Our DFT code, r²SCAN+rVV10 single point with Bader charges (6 atoms, 648 k-points): 22 s on 4 vCPUs (AMD EPYC)."]}}